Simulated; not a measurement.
{"formula": "WCo3", "space_group": "I4/mmm", "property": "magnetic moments under pressure", "method": {"name": "r²SCAN, from cells of slightly less and more volume with the shape and atoms relaxed, at 0 K", "program": "dft", "known_error": "In our tests of r²SCAN on three strongly magnetic metals, the net moment's fall with pressure was within 12% of the measured one in two of them, but three times too small in YFe₂, and in 29 crystals whose d ln m/d ln V was 1 or more, another meta-GGA found no magnetic order in half, and typically differed by a factor of two in the rest."}, "notes": ["The values leave out spin–orbit coupling.", "The remaining notes are on the crystal's structure and ground state.", "r²SCAN puts the magnetic metals Cr, Fe and Co too low in energy beside many of their compounds, so one that has been made can seem unstable, most of all where that element is among its competing phases.", "r²SCAN can give a metal moments that are too large, or that the real one lacks, and can choose the wrong order."], "structure": {"cell": {"a": 3.592, "c": 14.222}, "sites": [["W", "4e", 0, 0, 0.1262], ["Co", "4c", 0, 0.5, 0], ["Co", "4d", 0, 0.5, 0.25], ["Co", "4e", 0, 0, 0.3779]], "relaxed_in": "r²SCAN", "starting_structure": "a calculated one from the Alexandria database"}, "values": {"log_moment_slope_with_log_volume": 2.72, "hydrostatic_bulk_modulus_GPa": 269}, "ground_state": {"method": "r²SCAN", "program": "dft", "energy_above_hull_meV_per_atom": 140, "magnetic_order": "antiferromagnetic"}, "notes_on_the_results": {"notes": ["With 2% less and more volume (steps of 0.02 in ln V), and the shape and atoms relaxed, in the same magnetic order, the pressure changes by +5.63 and −5.15 GPa, which is a bulk modulus of 269 GPa. Each 1% of volume changes a by 0.35% and c by 0.31%.", "The integral of the spin density's size, which is 0.64 μB per atom, changes by −5.59% when squeezed and by +5.31% when stretched, so d ln m/d ln V is 2.72.", "The remaining notes are on the crystal's structure and ground state.", "Another structure of this formula, a measured one (COD 1524836) in space group P6_3/mmc, lies 52 meV per atom below the crystal."]}, "run_times": {"this_property": ["r²SCAN relaxation in a fixed cell, 5 runs (16 atoms, 484 k-points, spin-polarised): from 31 s (3 steps) to 43 s (4 steps) on 16 vCPUs (AMD EPYC), summing to 3.1 min."]}}